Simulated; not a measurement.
{"formula": "ZnSnAs2", "space_group": "I-42d", "property": "an insulator's gap by self-consistent GW, the same whatever the starting functional", "method": {"name": "QSGW, starting from the crystal as relaxed in r²SCAN+rVV10", "program": "VASP 6.6.1; our DFT code", "as_run": ["QSGW, by VASP on top of our DFT code's G₀W₀, on the structure that r²SCAN+rVV10 relaxed in our DFT code, without spin–orbit coupling or phonons. Starting from HSE06, the levels and orbitals are iterated in both G and the screening."], "by_quantity": ["band gap, least direct gap: QSGW"], "in_general": "Quasiparticle self-consistent GW iterates the levels and orbitals until they reproduce themselves, so it doesn't depend on the starting functional. Its screening lacks the attraction between electrons and holes and is too weak, so its gaps were 0.55 eV wider than measured ones on average over 154 crystals (Großmann and colleagues, 2025). Spin–orbit coupling and phonons, which both narrow gaps, are left out. Our DFT code calculates the first step and VASP the further cycles. Our own scripts extrapolate the first step in plane waves and k-points, add the cycles' change, corrected for their coarse mesh, and interpolate onto denser bands."}, "notes": ["QSGW, by VASP on top of our DFT code's G₀W₀, on the structure that r²SCAN+rVV10 relaxed in our DFT code, without spin–orbit coupling or phonons. Starting from HSE06, the levels and orbitals are iterated in both G and the screening.", "Spin–orbit coupling on Sn can narrow the gap by tenths of an eV or more where its p or d states form a band edge, above all a degenerate one."], "values": {"band_gap_by_QSGW_in_eV": 0.93, "least_direct_gap_by_QSGW_in_eV": 0.93}, "structure": {"cell": {"a": 5.84, "c": 11.715}, "sites": [["Zn", "4a", 0, 0, 0], ["Sn", "4b", 0, 0, 0.5], ["As", "8d", 0.2262, 0.25, 0.125]], "relaxed_in": "r²SCAN+rVV10", "starting_structure": "a measured one from the Crystallography Open Database"}, "notes_on_the_results": {"notes": ["Band gap by QSGW: 0.93 eV, direct, at Γ.", "Between the two edge states HSE06 gives a gap of 0.76 eV, one step of GW from it gives 0.90 and QSGW gives 0.93.", "Convergence: the first step is our DFT code's, extrapolated in its k-mesh and basis, with a remainder that is fitted to higher cutoffs in small cells. What the cycles add to it is VASP's, on 9 k-points with the screening cut off at 100 eV. A cutoff of 140 eV with more empty bands iterated, on a coarser mesh, changes that by 0.00 eV, which is included. The numerical error is about ±0.09 eV, its largest part from the first step's extrapolations."], "on_the_method": {"caveats": ["The numerical error is about ±0.09 eV, its largest part from the first step's extrapolations."], "uncertainty_of_the_calculation": {"band gap": "0.09 eV"}}}, "run_times": {"this_calculation": ["Our DFT code, HSE06 ground state for G₀W₀, with its SCF unconverged (8 atoms, 32 k-points): 52 s on 4 vCPUs (Intel Xeon).", "Our DFT code, G₀W₀@HSE06 quasiparticle energies with their ground state, 2 runs (8 atoms, 510 bands, 100 eV screening cutoff): 2.9 min (4 k-points) and 49 min (32 k-points) on 4 vCPUs.", "Our DFT code, G₀W₀@HSE06 quasiparticle energies with their ground state, 4 runs (8 atoms): from 4.3 min (4 k-points, 560 bands, 105 eV screening cutoff) to 22 min (75 k-points, 510 bands, 100 eV screening cutoff) on 16 vCPUs, summing to 53 min.", "Our DFT code, r²SCAN+rVV10 single point with band energies, 2 runs (8 atoms, 147 k-points): 12 s (bands at 2 k-points) and 17 s (bands at 11 k-points) on 4 vCPUs."]}}